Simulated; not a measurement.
{"property": "XPS core-level shifts at a defect", "host": "monoclinic HfO₂", "formula": "HfO2", "space_group": "P2_1/c", "defect": "C on a site of O next to a vacancy of O", "symbol": "C_O–v_O(0)", "charge": 0, "series": ["Core-level shifts of C in monoclinic HfO₂", "Core-level shifts of the host's atoms around a guest on a site of O next to a vacancy of O in monoclinic HfO₂"], "method": "Every value is calculated by DFT, and not measured, in the plane-wave PAW program VASP 6.6.1. The cell has 144 sites, on a lattice from r²SCAN in our DFT code, with one mean-value k-point, a cutoff of 410 eV and the PAW files C, Hf_sv_GW and O. The start is the lowest state of this charge in an earlier search of many sites, shapes and spins, in r²SCAN and HSE06. Its relaxation is in the meta-GGA r²SCAN, as a closed shell. That state's bonds, charges and core levels are used to choose at most three atoms, within 5.5 Å of the defect. On that structure, r²SCAN, the screened hybrid HSE06 and the GGA PBEsol give each one's binding energy as the difference of two total energies (ΔSCF), without and with a whole core hole. Its electron leaves the cell, the valence electrons relax, and the atoms and the other core electrons are held. The hole has no spin, and there is no spin–orbit coupling. Such an energy holds a constant of the PAW file, so only its shift is given, from a reference in the same supercell. Our own code aligns each cell with the perfect one by its far atoms' core levels, and takes out the potential of a charged defect's images, as Kumagai and Oba's point charges (Phys. Rev. B 89, 195205) in the crystal's calculated static permittivity. Bader charges are from critic2, with the smooth valence density summed in the whole density's basins, so they can differ from all-electron ones. The warm-ups start from neutral atoms' density, which in a charged cell draws a harmless warning from VASP's mixer (BRMIX).", "definitions": "A positive shift is to a higher binding energy. It's that between two peaks of one sample, with one Fermi level, in the limit of few defects. A defect that moves the Fermi level also moves all the peaks together, which isn't counted. A charged defect's own potential is counted, with no screening by free carriers or by a nearby defect of the other sign. The initial-state part is from the Kohn–Sham core level in the ground state, and the screening part is the rest, which is negative where the electrons screen the hole better than at the reference. The final state is the one that an SCF with a closed shell reached, and there are no satellites, widths or intensities. Few atoms lie beside a dilute defect, so a shift doesn't show that its peak could be seen. A small v is a vacancy.", "lab_check": "This method missed its lab check, whose mark was a mean miss of 25%. On 36 shifts of a host's atom with one or two known bonds changed, r²SCAN's mean miss was 0.63 eV, or 56% of the measured shifts' mean size (59% in HSE06 and 52% in PBEsol). Of the 34 that were measured at 0.3 eV or more, it gave 33 the right sign and 1 almost no shift, but it gave the smaller shift of Si–H in silicon the wrong sign. All are lines of O, C, Si, Ge or As, so no metal's line was checked, and none was measured at a lone defect in a bulk crystal. They are of the same bond at a surface, at an interface or in a film, where its strain, screening and charge differ. Our shift was too large in 13 of the 14 where our defect was charged (mostly O–H), and too small in 15 of the 22 where it was neutral. On 6 shifts between two forms of a guest, mostly in heavily doped or implanted samples, r²SCAN's mean miss was 2.55 eV (89%), with every sign right. Most of that miss is from two shifts in SiO₂ between forms of opposite charge, which it made about 2.5 times too large.", "known_error": "In our tests in r²SCAN, a cell about twice as large moved 35 shifts at 16 charged defects by a mean 0.02 eV (1.5% of their mean size) and at most 0.08, and 12 shifts at 6 neutral ones by a mean 0.04 eV (6%) and at most 0.15, at a deep defect in silicon. A cutoff of 600 eV with harder PAW files for the light elements moved 20 shifts by a mean 0.01 eV (0.7%). Like atoms' core levels in the perfect cells differ by up to 0.04 eV, and mostly by under 0.01, so a shift of under 0.1 eV means little. Searching 61 defects again, with three times the random moves, found a lower state at 7 of their 183 stable charges (4%).", "notes": ["In our tests on a few gas molecules, this PAW file for Hf, with its frozen core, made Hf 4f shifts from the HfO₂ molecule's line about 0.3 eV (19%) larger than all-electron ΔSCF's in PySCF."], "lines": [{"line": "C 1s", "atom": "C1", "which": "the defect's own C", "neighbours_in_r²SCAN": "4 Hf at 2.08 to 2.24 Å and 1 O at 2.69 Å", "Bader_charge_in_r²SCAN_e": -1.92, "against": "the line of C_i(+4) in the same crystal", "shift_eV": {"r²SCAN": -11.43, "HSE06": -11.54, "PBEsol": -10.74}, "agreement_between_methods": "The three methods agree on the sign. They span 0.80 eV, or 7% of their mean size.", "parts_in_r²SCAN_eV": {"initial_state": -9.89, "screening": -1.54}, "alignment_and_images_included_in_r²SCAN_eV": -0.8, "reference_sites_in_r²SCAN": [{"neighbours": "4 O at 1.39 to 1.43 Å and 4 Hf at 2.61 to 2.81 Å", "Bader_charge_e": 2.1}]}, {"line": "Hf 4f", "atom": "Hf2", "which": "the Hf whose bonds the defect changes most, or one of several such, which is on or near a site of its own, 2.1 Å from the nearest part of the defect", "neighbours_in_r²SCAN": "5 O at 2.05 to 2.30 Å and 1 C at 2.08 Å", "Bader_charge_in_r²SCAN_e": 2.44, "against": "the line of Hf in the perfect crystal", "shift_eV": {"r²SCAN": -1.05, "HSE06": -1.07, "PBEsol": -0.95}, "agreement_between_methods": "The three methods agree on the sign. They span 0.12 eV, or 12% of their mean size.", "parts_in_r²SCAN_eV": {"initial_state": -0.75, "screening": -0.3}, "alignment_and_images_included_in_r²SCAN_eV": -0.03, "reference_sites_in_r²SCAN": [{"neighbours": "7 O at 2.04 to 2.25 Å", "Bader_charge_e": 2.65}]}, {"line": "O 1s", "atom": "O17", "which": "of the O at and around the defect, the one with the largest initial-state shift, which is on or near a site of its own, 4.1 Å from the nearest part of the defect", "neighbours_in_r²SCAN": "4 Hf at 2.03 to 2.28 Å", "Bader_charge_in_r²SCAN_e": -1.32, "against": "the line of O on the same kind of site in the perfect crystal", "shift_eV": {"r²SCAN": 0.41, "HSE06": 0.42, "PBEsol": 0.39}, "shift_from_the_mean_line_of_all_its_sites_eV": {"r²SCAN": 0.65, "HSE06": 0.68, "PBEsol": 0.63}, "agreement_between_methods": "The three methods agree on the sign. They span 0.03 eV, or 7% of their mean size.", "parts_in_r²SCAN_eV": {"initial_state": 0.4, "screening": 0.01}, "alignment_and_images_included_in_r²SCAN_eV": -0.03, "reference_sites_in_r²SCAN": [{"is_this_atom's": true, "share": 0.5, "neighbours": "4 Hf at 2.14 to 2.25 Å", "Bader_charge_e": -1.35, "shift_from_the_mean_eV": 0.24}, {"share": 0.5, "neighbours": "3 Hf at 2.04 to 2.14 Å", "Bader_charge_e": -1.29, "shift_from_the_mean_eV": -0.24}]}], "structure_in_r²SCAN": {"shape": "One C lies 0.38 Å from a 4-fold site of O, with 4 Hf at 2.08 to 2.24 Å and 1 O at 2.69 Å. A 3-fold site of O is empty, 2.16 Å from the C. The empty site of O is of kind 2 of 2, which has 3 Hf at 2.04 to 2.14 Å in the perfect crystal. The site of O that holds C is of kind 1 of 2, which has 4 Hf at 2.14 to 2.25 Å in the perfect crystal.", "largest_force_eV_per_Å": 0.02, "triplet_above_the_closed_shell_at_this_structure_and_k_point_eV": 2.89, "nearest_and_most_shifted_atoms": {"columns": "atom, x, y and z (Å from the defect's middle), Bader charge (e), and initial-state shift (eV; C 1s, Hf 4f and O 1s) from its own site in the perfect crystal, or for one of the defect's own atoms from its reference", "rows": ["C1 0.979 0.225 0.398 -1.92 -9.89", "Hf2 -0.203 -0.922 1.660 +2.44 -0.75", "Hf3 0.323 1.439 -1.198 +2.45 -0.62", "Hf4 2.283 -1.219 -0.633 +2.56 -0.38", "Hf5 1.897 1.672 1.845 +2.56 -0.23", "Hf6 -2.887 -1.395 -0.706 +2.58 +0.29", "O7 -1.951 -1.890 1.075 -1.32 +0.25", "O8 -0.641 0.470 -2.823 -1.32 +0.17", "O9 0.864 2.911 0.245 -1.34 -0.12", "O10 -1.565 2.257 -1.291 -1.31 +0.11", "O11 -1.501 -2.690 -1.420 -1.31 +0.17", "O12 1.828 0.206 -2.218 -1.35 -0.19", "O13 0.807 -2.536 0.370 -1.35 -0.25", "O14 -1.474 0.578 2.248 -1.30 -0.07", "O15 0.886 0.155 3.205 -1.34 +0.04", "O16 -3.367 0.126 -2.067 -1.35 +0.20", "O17 -4.316 -2.447 0.281 -1.32 +0.40", "O18 -3.880 -2.382 -2.311 -1.34 +0.28", "O19 3.556 -2.818 -1.386 -1.30 -0.31", "Hf20 -3.104 -3.450 1.918 +2.65 +0.26"]}, "references": {"C_i(+4)": "One C lies between the sites, with 4 O at 1.39 to 1.43 Å and 4 Hf at 2.61 to 2.81 Å. Of the host's other atoms, these have drawn apart: Hf–O from 2.14 to 2.90 Å, O–Hf from 2.16 to 2.97 Å and Hf–O from 2.14 to 2.81 Å."}, "primitive_cell_Å": ["5.1136 0.0000 -0.0068", "0.0000 5.1816 0.0000", "-0.8647 0.0000 5.2237"], "supercell_matrix": [[-1, 2, -1], [1, 2, 1], [2, -1, -1]], "nearest_image_Å": 12.4}, "run_times": ["r²SCAN relaxation in VASP, with core levels and a triplet's single point, 2 runs (143 to 145 atoms): 564 to 603 s each on 16 vCPUs (AMD EPYC).", "r²SCAN relaxation of the perfect cell in VASP, with core levels and Bader charges (144 atoms): 341 s on 16 vCPUs (AMD EPYC).", "r²SCAN single point in VASP, and its Bader charges in critic2, 3 runs (143 to 145 atoms): 203 to 274 s each on 16 vCPUs (AMD EPYC, Intel Xeon).", "r²SCAN single points without a core hole and with each, in VASP, from a semilocal warm-up, 4 runs (143 to 145 atoms): 415 to 1,519 s each on 16 vCPUs (AMD EPYC).", "HSE06 single point without a core hole, in VASP, from a semilocal warm-up, 3 runs (143 to 145 atoms): 972 to 2,085 s each on 16 vCPUs (AMD EPYC, Intel Xeon).", "HSE06 single point with a core hole, in VASP, from a semilocal warm-up, 7 runs (143 to 145 atoms): 1,254 to 1,752 s each on 16 vCPUs (AMD EPYC, Intel Xeon).", "PBEsol single points without a core hole and with each, in VASP, from a semilocal warm-up, 4 runs (143 to 145 atoms): 272 to 549 s each on 16 vCPUs (AMD EPYC, Intel Xeon).", "PBEsol single point without a core hole, in VASP, from a semilocal warm-up (144 atoms): 222 s on 16 vCPUs (AMD EPYC)."]}